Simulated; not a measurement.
{"formula": "Ba2Ni(BO3)2", "space_group": "C2/m", "property": "infrared spectrum", "method": {"name": "r²SCAN+U (U = 2.4 eV on Ni), from the harmonic vibrations at Γ and the Born charges, with those charges from Berry phases, and with the electronic permittivity in HSE06", "program": "dft", "known_error": "In our tests of r²SCAN on 200 measured infrared and Raman lines of 41 crystals, half of the frequencies were within 1.6% and nine in ten within 7%, soft ones worst, but no intensity was compared with a measurement; none of those tests was on a magnet."}, "notes": ["In our tests HSE06's electronic permittivity was 5% below the measured one in MnO, and 7 to 25% below PBEsol+U's in four oxides.", "By symmetry, the optical modes are 9Ag + 6Bg, seen in Raman spectra alone; and 6Au + 9Bu, seen in infrared spectra alone.", "Only a few kinds of bond are examined in naming a mode's motion, so it may also stretch others.", "The magnetic order has less symmetry than the atoms, and the modes are averaged over its domains, so any splitting that it causes is left out.", "The lines are at their harmonic, transverse frequencies. Stability away from Γ wasn't calculated. Intensities are areas, averaged over directions and for a mole of the formula as it's written. A relative one has the largest as 100, and is null where symmetry forbids the line. Brackets give the direction of the field that is absorbed. Only the main shares of the kinetic energy are given.", "The remaining notes are on the crystal's structure and ground state.", "In our tests on oxides of divalent Mn or Ni, the gap in r²SCAN with a U was mostly too narrow, by up to 1.8 eV.", "r²SCAN+U can choose the wrong magnetic order, or give one to a crystal that really has none."], "caution": "Some of these results are doubtful; see the notes after them.", "values": {"infrared_active_lines": 15, "strongest_line_cm-1": 1197, "its_intensity_km_per_mol": 2804, "total_intensity_km_per_mol": 8496, "highest_polar_longitudinal_frequency_cm-1": 1329, "lines": [{"frequency_cm-1": 63, "symmetry": "Ag", "relative_intensity": null, "raman_active": true, "kinetic_energy": "Ba 56%, O 40%"}, {"frequency_cm-1": 80, "symmetry": "Bg", "relative_intensity": null, "raman_active": true, "kinetic_energy": "Ba 58%, O 38%"}, {"frequency_cm-1": 101, "symmetry": "Ag", "relative_intensity": null, "raman_active": true, "kinetic_energy": "Ba 96%"}, {"frequency_cm-1": 125, "symmetry": "Bu (⊥ b)", "relative_intensity": 9, "raman_active": false, "kinetic_energy": "O 39%, Ba 38%, Ni 16%"}, {"frequency_cm-1": 160, "symmetry": "Bu (⊥ b)", "relative_intensity": 0, "raman_active": false, "kinetic_energy": "Ni 61%, Ba 30%"}, {"frequency_cm-1": 161, "symmetry": "Au (∥ b)", "relative_intensity": 3, "raman_active": false, "kinetic_energy": "Ni 47%, Ba 35%"}, {"frequency_cm-1": 171, "symmetry": "Bg", "relative_intensity": null, "raman_active": true, "kinetic_energy": "O 59%, Ba 39%"}, {"frequency_cm-1": 175, "symmetry": "Ag", "relative_intensity": null, "raman_active": true, "kinetic_energy": "O 55%, Ba 43%"}, {"frequency_cm-1": 213, "symmetry": "Bu (⊥ b)", "relative_intensity": 18, "raman_active": false, "kinetic_energy": "O 71%, Ni 20%"}, {"frequency_cm-1": 222, "symmetry": "Bg", "relative_intensity": null, "raman_active": true, "kinetic_energy": "O 99%", "motion": "turns BO₃ groups"}, {"frequency_cm-1": 241, "symmetry": "Au (∥ b)", "relative_intensity": 19, "raman_active": false, "kinetic_energy": "O 69%, Ni 24%"}, {"frequency_cm-1": 243, "symmetry": "Bu (⊥ b)", "relative_intensity": 13, "raman_active": false, "kinetic_energy": "O 55%, Ni 36%"}, {"frequency_cm-1": 252, "symmetry": "Ag", "relative_intensity": null, "raman_active": true, "kinetic_energy": "O 83%", "motion": "shifts BO₃ groups"}, {"frequency_cm-1": 257, "symmetry": "Bg", "relative_intensity": null, "raman_active": true, "kinetic_energy": "O 88%"}, {"frequency_cm-1": 260, "symmetry": "Au (∥ b)", "relative_intensity": 2, "raman_active": false, "kinetic_energy": "O 96%", "motion": "turns BO₃ groups"}, {"frequency_cm-1": 279, "symmetry": "Bu (⊥ b)", "relative_intensity": 13, "raman_active": false, "kinetic_energy": "O 52%, Ni 42%", "motion": "stretches Ni–O"}, {"frequency_cm-1": 307, "symmetry": "Au (∥ b)", "relative_intensity": 10, "raman_active": false, "kinetic_energy": "O 85%", "motion": "turns BO₃ groups"}, {"frequency_cm-1": 311, "symmetry": "Ag", "relative_intensity": null, "raman_active": true, "kinetic_energy": "O 82%, B 18%", "motion": "shifts BO₃ groups"}, {"frequency_cm-1": 567, "symmetry": "Au (∥ b)", "relative_intensity": 2, "raman_active": false, "kinetic_energy": "O 91%", "motion": "bends BO₃ groups"}, {"frequency_cm-1": 567, "symmetry": "Bg", "relative_intensity": null, "raman_active": true, "kinetic_energy": "O 92%", "motion": "bends BO₃ groups"}, {"frequency_cm-1": 573, "symmetry": "Ag", "relative_intensity": null, "raman_active": true, "kinetic_energy": "O 93%", "motion": "bends BO₃ groups"}, {"frequency_cm-1": 580, "symmetry": "Bu (⊥ b)", "relative_intensity": 3, "raman_active": false, "kinetic_energy": "O 91%", "motion": "bends BO₃ groups"}, {"frequency_cm-1": 746, "symmetry": "Bu (⊥ b)", "relative_intensity": 10, "raman_active": false, "kinetic_energy": "B 82%, O 18%", "motion": "bends BO₃ groups"}, {"frequency_cm-1": 781, "symmetry": "Ag", "relative_intensity": null, "raman_active": true, "kinetic_energy": "B 80%, O 19%", "motion": "bends BO₃ groups"}, {"frequency_cm-1": 917, "symmetry": "Bu (⊥ b)", "relative_intensity": 0, "raman_active": false, "kinetic_energy": "O 100%", "motion": "stretches B–O symmetrically"}, {"frequency_cm-1": 930, "symmetry": "Ag", "relative_intensity": null, "raman_active": true, "kinetic_energy": "O 100%", "motion": "stretches B–O symmetrically"}, {"frequency_cm-1": 1173, "symmetry": "Bg", "relative_intensity": null, "raman_active": true, "kinetic_energy": "B 76%, O 24%", "motion": "stretches B–O antisymmetrically"}, {"frequency_cm-1": 1190, "symmetry": "Ag", "relative_intensity": null, "raman_active": true, "kinetic_energy": "B 76%, O 24%", "motion": "stretches B–O antisymmetrically"}, {"frequency_cm-1": 1197, "symmetry": "Au (∥ b)", "relative_intensity": 100, "raman_active": false, "kinetic_energy": "B 77%, O 23%", "motion": "stretches B–O antisymmetrically"}, {"frequency_cm-1": 1206, "symmetry": "Bu (⊥ b)", "relative_intensity": 100, "raman_active": false, "kinetic_energy": "B 76%, O 24%", "motion": "stretches B–O antisymmetrically"}]}, "structure": {"cell": {"a": 9.321, "b": 5.301, "c": 6.242, "beta": 117.97}, "sites": [["Ba", "4i", 0.218, 0, 0.6741], ["Ni", "2a", 0, 0, 0], ["B", "4i", 0.4189, 0, 0.2271], ["O", "4i", 0.2631, 0, 0.2012], ["O", "8j", -0.002, 0.2741, 0.2409]], "relaxed_in": "r²SCAN+U (U = 2.4 eV on Ni)", "starting_structure": "a calculated one from the Open Quantum Materials Database"}, "ground_state": {"method": "r²SCAN+U", "program": "dft", "energy_above_hull_meV_per_atom": 5, "magnetic_order": "antiferromagnetic"}, "notes_on_the_results": {"notes": ["The second strongest line, at 1206 cm⁻¹, is 100% as strong as the strongest, so a small error could make them change places.", "The Born charges, as means over directions and each element's atoms, are 2.80 for Ba, 2.27 for Ni, 2.09 for B and −2.01 for O. A line's dipole needn't follow from the mean Born charges, since their principal values run from 0.49 to 2.90 for B and from −2.80 to −1.29 for O."]}, "run_times": {"this_property": ["r²SCAN+U finite-difference Γ-point phonons with their ground state (22 atoms, 36 k-points, spin-polarised): 9.8 min on 16 vCPUs (Intel Xeon).", "r²SCAN+U single point with Berry-phase polarisation, 34 runs (22 atoms, 60 k-points, spin-polarised): 14 to 50 s each on 16 vCPUs (Intel Xeon), summing to 20 min.", "HSE06 single point (22 atoms, 12 k-points, spin-polarised): 49 s on 16 vCPUs (Intel Xeon).", "HSE06 DFPT permittivity and Born charges with their ground state (22 atoms, 12 k-points, further k-points of its own for the field's response, spin-polarised): 6.8 min on 16 vCPUs (Intel Xeon).", "Together these used 10 vCPU-hours."]}}